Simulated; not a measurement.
{"formula": "Hf2ON2", "space_group": "I4/mmm", "property": "point defect", "of": {"defect": "Nb on Hf's site"}, "method": {"name": "HSE06 supercell at one k-point, with the atoms held where r²SCAN left them after a search in PBEsol, and corrected for its size", "program": "VASP 6.6.1, with our DFT code for the band gap and the permittivities, and pydefect 0.10.1 for the correction", "known_error": "Twenty donors' levels were 0.13 eV from measured ones on average, but the eight deeper than 0.1 eV were 0.3 off and the worst 1.2."}, "notes": ["Charges from +1 to −1 were calculated, in a supercell of 60 atoms whose images lie 10.9 Å apart. There, at one mean-value k-point, away from Γ, VASP relaxed eight defect structures with PBEsol, and then, with r²SCAN, the best at each charge that the defect held. A relaxation stops, often at its first step in the second functional, once it is predicted to gain under 4 meV more in the first or 8 meV in the second, and that gain is counted. One that runs out of steps may have up to 50 meV left. The size correction (after Kumagai and Oba) uses a static permittivity of 6.4 to 15.0 by axis.", "VASP then ran HSE06 on four of the defect's structures and on the perfect cell, with the atoms held. Those are the states that were stable in r²SCAN or might become so, and the hybrid hasn't tested any other charge. The valence-band top is the perfect cell's highest level, moved by r²SCAN's step from its k-point to the true top, and the gap of 3.0 eV is HSE06's by our DFT code. These values leave out spin–orbit coupling, which hardly changes the ground state's gap.", "Where Nb has a partly filled d or f shell, its levels are less sure, since its structures and spins are r²SCAN's, and a hybrid too can misplace such a shell.", "Only the nearest neighbours are listed, so longer bonds may be left out.", "The remaining notes are on the crystal's structure and ground state.", "The gap in r²SCAN is typically 20 to 30% too narrow, by our tests."], "caution": "Some of these results are doubtful; see the notes after them.", "values": {"host_band_gap_eV": 3.02, "stable_charges": [1, 0], "further_charges_may_be_stable": true, "transition_levels": [{"charges": "+1/0", "above_valence_band_eV": 2.52, "below_conduction_band_eV": 0.51}]}, "structure": {"cell": {"a": 3.991, "c": 10.852}, "sites": [["Hf", "4e", 0, 0, 0.179], ["O", "2a", 0, 0, 0], ["N", "4d", 0, 0.5, 0.25]], "relaxed_in": "r²SCAN", "starting_structure": "a calculated one from the Open Quantum Materials Database"}, "ground_state": {"method": "r²SCAN", "program": "our DFT code", "energy_above_hull_meV_per_atom": 46, "magnetic_order": "none"}, "notes_on_the_results": {"notes": ["As the Fermi level rises through the gap, the defect's charge goes from +1 to 0. (+1/0) lies 2.52 eV above the valence-band top and 0.51 eV below the conduction-band bottom. No negative state was found to be stable in the gap (but no starting structure put a second electron into the first one's distortion).", "Counting from the valence-band top, the study from r²SCAN's energies, in the same gap, has (+1/0) at 2.29 eV. That study's energy at a charge of 0 isn't plain r²SCAN's, whose self-interaction tends to spread a carrier. The trapped electron's energy is taken from its orbital, as calculated in the same structure without that carrier.", "At a charge of +1, it has 1 O at 1.88 Å and 4 N at 2.08 Å, where Hf had 1 O at 1.94 Å and 4 N at 2.14 Å. At a charge of 0, with one unpaired electron and 78% of the atoms' spin on one Nb, it has 1 O at 1.89 Å and 4 N at 2.14 Å, where Hf had 1 O at 1.94 Å and 4 N at 2.14 Å.", "With self-interaction taken out, the study in r²SCAN traps an electron 0.73 eV from the conduction-band bottom, at a charge of 0. Methods can differ by half an eV or more on such a carrier, even on one structure.", "HSE06 often makes so wide a gap too narrow, by a few tenths of an eV or, in the widest, by over 2 eV, so levels may lie further from one edge or both than is given, and one just inside the true gap may be missed.", "The remaining notes are on the crystal's structure and ground state.", "The crystal's relaxation began in space group C2/m with 5 atoms in the primitive cell, and ended within 0.03 Å of the higher symmetry of space group I4/mmm.", "The crystal lies 46 meV per atom above another structure of this formula, one from the Materials Project in space group P1."]}, "run_times": {"this_property": ["Our DFT code, r²SCAN single point, 2 runs (5 atoms): 4 s (128 k-points) and 6 s (512 k-points) on 4 vCPUs (AMD EPYC).", "Our DFT code, HSE06 single point with band energies (5 atoms, 128 k-points, bands at 5 k-points): 42 s on 16 vCPUs (AMD EPYC).", "Our DFT code, r²SCAN single point with band energies (5 atoms, 243 k-points, bands at 4 k-points): 5 s on 4 vCPUs (AMD EPYC).", "Our DFT code, r²SCAN DFPT Γ-point phonons, permittivity and Born charges with their ground state (5 atoms, 192 k-points, 768-point k-mesh for the field's response in a reduced basis, 2,160-point k-mesh for the sum of the electric susceptibility): 2.3 min on 16 vCPUs (AMD EPYC).", "pydefect, finite-size charge corrections, 16 runs: 2 to 4 s each on 4 vCPUs, summing to 42 s.", "Its runs, timed or not, include those on the perfect crystal, and the semilocal search for the defect's structures."]}}